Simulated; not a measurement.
{"property": "core-level binding energies and their shifts (XPS)", "molecule": "Zr(NMe2)4", "molecule_name": "tetrakis(dimethylamido)zirconium", "structure_from": "One conformer of a single free molecule, which r²SCAN+rVV10 in our DFT code relaxed from the learned potential OrbMol's. Some such vapours are largely dimers, and some of these compounds may never have been made.", "series": ["Core levels of compounds of Zr, as free molecules, changing the ligands", "Core levels of the compounds M(NMe2)4, as free molecules, changing the central atom M"], "definition": "A binding energy is the energy that takes one electron out of that atom's core shell, with the other electrons relaxed and the nuclei held, as in the main line of an X-ray photoelectron spectrum (XPS). It counts from the vacuum level. A shift is this line less the other, so that a positive one is a higher binding energy. Its initial-state part is the change in the depth of the shell's Kohn–Sham level without a hole, and its final-state part is the rest, which is negative where the hole is better screened. Satellites, multiplets and vibrations are left out.", "method": "Plane-wave PAW DFT in VASP 6.6.1, in r²SCAN, HSE06, RPBE and PBEsol, all on that one structure, with a cutoff of 450 eV, real-space projectors, Gaussian smearing of 0.05 eV and a cube 18 Å wide, with the Coulomb kernel cut off. The PAW files are Zr_sv, C, N_GW and H. Each energy is the difference of two self-consistent total energies, with and without the hole (ΔSCF). The hole is spherical and has no spin, and the rest of the core is frozen. The runs have no spin. The electron leaves the molecule. With a hole the bands' fillings are held, with few or no empty bands, so VASP's warnings of too few bands and of their order are expected. The energy is minimised until a step gains under 3 meV, or for at most 40 steps (twice, if those still gain over 30), in PBEsol from the ground state's orbitals, and then in each other functional from the last one's. That aims at the state which grows out of the ground state, though where the hole pulls an empty level down, electrons can drift into it. Charges are Bader's, from critic2, and count the hole's own. They're only a rough guide to a shift, since a hole makes its atom's basin swell, and the border between two atoms of one element moves easily.", "scale": "The calculation gives only differences, so each functional is made to match one measured line of each element, which no shift depends on: Zr 3d5/2 at 178.8 eV from the Fermi level in zirconium (as given by the X-Ray Data Booklet), with HSE06 made to match r²SCAN on ZrCl4 gas instead; C 1s at 290.84 eV in CH4 gas (as given by Wang and Chong, 2025); N 1s at 405.52 eV in NH3 gas (as given by Jana and Herbert, 2023). ", "known_errors": "Our lab check was on free molecules. r²SCAN missed 90 measured shifts between two gases or two atoms of one by 0.14 eV on average, or 7% of their mean size (HSE06 by 0.16 eV, RPBE by 0.21 eV and PBEsol by 0.17 eV), and by 0.8 at most, and had the right sign in 86 of the 86 of 0.2 eV or more. That met our own marks. It didn't cover all of this molecule's elements. A transition metal's own line in a compound is less sure: r²SCAN missed 6 measured shifts of Ti, Cr, Fe and Co between gases by 0.45 eV on average, or 18% (HSE06 by 0.30 eV). The scale of Zr is set in a metallic crystal, and carries over to other materials less well. On such scales r²SCAN's binding energies of gases were off from measurements by -0.1 to +0.1 eV for Sn, -1.2 to -0.3 eV for Ti, -1.1 to -0.3 eV for Cr, +0.3 to +0.4 eV for Fe and +0.2 to +0.9 eV for Co (at most 0.3%), and no other element was tested. A distance between such a line and another element's has that error too, and shifts between like compounds should be surer. On the molecules by which we chose the PAW files, r²SCAN's shifts differed on average from those of all-electron PySCF, whose whole core relaxes, by 0.05 eV for Zr (2%; 4 molecules; 0.05 eV in the final-state part alone), 0.05 eV for C (1%; 10 molecules; 0.03 eV in the final-state part alone) and 0.04 eV for N (1%; 8 molecules; 0.02 eV in the final-state part alone). A line also depends on its structure: bonds 0.02 Å shorter moved one molecule's Hf 4f by 0.22 eV.", "lines": [{"line": "Zr 3d5/2", "atom": "Zr1", "which_is": "Zr bonded to 4 N", "atoms_like_it_with_itself": 1, "bond_lengths_ang": {"N": [2.06, 2.06, 2.06, 2.06]}, "binding_energy_eV": {"r²SCAN": 185.22, "HSE06": 185.22, "RPBE": 185.03, "PBEsol": 184.93}, "shifts": [{"from": "free ZrCl4's Zr bonded to 4 Cl", "eV": {"r²SCAN": -4.13, "HSE06": -4.13, "RPBE": -3.96, "PBEsol": -4.02}, "initial-state_part_in_r²SCAN_eV": -3.69, "final-state_part_in_r²SCAN_eV": -0.44}], "in_r²SCAN": {"bader_charge_without_and_with_the_hole_e": [2.34, 2.23]}}, {"line": "C 1s", "atom": "C2", "which_is": "C bonded to 3 H and N", "atoms_like_it_with_itself": 8, "bond_lengths_ang": {"H": [1.09, 1.1, 1.1], "N": [1.44]}, "binding_energy_eV": {"r²SCAN": 290.82, "HSE06": 290.84, "RPBE": 290.74, "PBEsol": 290.79}, "shifts": [{"from": "free CH4's C bonded to 4 H", "eV": {"r²SCAN": -0.03, "HSE06": 0.0, "RPBE": -0.1, "PBEsol": -0.05}, "initial-state_part_in_r²SCAN_eV": 0.88, "final-state_part_in_r²SCAN_eV": -0.91}], "in_r²SCAN": {"bader_charge_without_and_with_the_hole_e": [0.41, -0.75], "range_of_the_like_atoms'_initial-state_shifts_from_this_one_eV": [-0.01, 0.17]}}, {"line": "N 1s", "atom": "N3", "which_is": "N bonded to 2 C and Zr", "atoms_like_it_with_itself": 4, "bond_lengths_ang": {"C": [1.44, 1.45], "Zr": [2.06]}, "binding_energy_eV": {"r²SCAN": 402.84, "HSE06": 402.87, "RPBE": 402.79, "PBEsol": 403.01}, "shifts": [{"from": "free NH3's N bonded to 3 H", "eV": {"r²SCAN": -2.68, "HSE06": -2.65, "RPBE": -2.73, "PBEsol": -2.51}, "initial-state_part_in_r²SCAN_eV": -0.39, "final-state_part_in_r²SCAN_eV": -2.29}], "in_r²SCAN": {"bader_charge_without_and_with_the_hole_e": [-1.3, -1.21]}}], "agreement_of_the_functionals": {"shifts_whose_sign_they_agree_on": 2, "shifts_whose_sign_they_disagree_on": 0, "other_shifts_within_0.1_eV_of_zero_in_one_or_more": 1, "their_mean_span": "0.16 eV, or 7% of the shifts' mean size"}, "structure": {"about": "In Å. The atoms with lines are numbered.", "atoms": ["Zr1 0.00 0.00 0.00", "C2 -3.12 0.51 -0.55", "N3 0.93 -1.72 -0.64", "C -1.70 0.13 -2.45", "N -1.77 0.28 -1.01", "H -2.32 -0.70 -2.81", "H -2.03 1.04 -2.97", "H -0.67 -0.07 -2.76", "H -3.55 1.43 -0.98", "H -3.14 0.61 0.54", "H -3.79 -0.32 -0.82", "C 2.29 -1.96 -1.07", "C 0.09 -2.89 -0.79", "H 2.34 -2.27 -2.12", "H 2.89 -1.06 -0.95", "H 2.76 -2.76 -0.48", "H -0.94 -2.68 -0.48", "H 0.45 -3.73 -0.17", "H 0.06 -3.25 -1.83", "C 1.13 2.72 -1.26", "N 1.24 1.61 -0.35", "C 2.39 1.72 0.52", "H 0.25 2.61 -1.89", "H 2.01 2.80 -1.92", "H 1.04 3.68 -0.73", "H 2.43 0.87 1.21", "H 3.33 1.72 -0.05", "H 2.37 2.64 1.12", "C -0.76 1.05 2.70", "N -0.40 -0.17 2.01", "C -0.30 -1.30 2.91", "H -0.80 1.89 1.99", "H -1.74 0.98 3.18", "H -0.03 1.32 3.47", "H -0.02 -2.20 2.37", "H 0.46 -1.13 3.69", "H -1.25 -1.49 3.43"]}, "run_times": ["the ground state of a molecule in VASP, in PBEsol and then RPBE and then r²SCAN and then HSE06 (37 atoms): 679 s on 16 vCPUs (AMD EPYC).", "a core hole of a molecule in VASP, in PBEsol and then RPBE and then r²SCAN and then HSE06, 3 runs (37 atoms): 273 to 573 s each on 16 vCPUs (AMD EPYC, Intel Xeon)."]}